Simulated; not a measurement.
{"formula": "C10H6CaN4O4", "space_group": "I4_1/amd", "property": "refractive index and optical absorption", "method": {"name": "r²SCAN+rVV10 by independent particles, moved to HSE06's gap, without excitons, local fields, phonons or spin–orbit coupling", "program": "dft", "known_error": "In our tests on 54 crystals with direct gaps over 1.2 eV, it missed the refractive index measured below the gap by 3% on average, while Abbe numbers were about a quarter too high, and absorption near the edge was often only half the measured."}, "notes": ["Local fields would lower the index and the absorption most for light polarised perpendicular to its layers. In our tests on four layered semiconductors, that index less the one within the layers was 0.2 to 0.6 too high, so a large birefringence may be half the real one, and a small one many times too small or of the wrong sign.", "Coordinates of k are in the reciprocal axes of the conventional cell.", "The remaining notes are on the crystal's structure and ground state.", "The gap in r²SCAN+rVV10 is typically 20 to 30% too narrow, by our tests."], "structure": {"origin_choice": 2, "cell": {"a": 6.495, "c": 25.402}, "sites": [["Ca", "4a", 0, 0.75, 0.125], ["C", "8e", 0, 0.25, 0.1081], ["C", "8e", 0, 0.25, 0.168], ["C", "8e", 0, 0.25, 0.2727], ["C", "16h", 0, 0.0676, 0.2444], ["O", "16h", 0, 0.0782, 0.0857], ["N", "16h", 0, 0.0668, 0.1917], ["H", "8e", 0, 0.25, 0.3153], ["H", "16h", 0, 0.0802, 0.7358]], "relaxed_in": "r²SCAN+rVV10", "starting_structure": "a measured one from the Crystallography Open Database"}, "values": {"refractive_index_at_long_wavelengths": 1.72, "electronic_permittivity": 2.95, "refractive_index_at_589_nm": 1.75, "refractive_index_at_589_nm_by_polarisation": {"across c": 1.69, "along c": 1.85}, "birefringence_at_long_wavelengths": 0.148, "birefringence_at_589_nm": 0.162, "abbe_number": 31, "onset_of_direct_absorption_at_1_per_μm_eV": 4.83, "onset_above_band_gap_eV": 0.21, "onset_of_direct_absorption_at_10_per_μm_eV": 5.38, "direct_absorption_at_589_nm_per_μm": 0, "efficiency_of_an_ideal_solar_cell_0.5_μm_thick_by_direct_absorption_percent": 0.0}, "ground_state": {"method": "r²SCAN+rVV10", "program": "dft", "energy_above_hull_meV_per_atom": 218, "magnetic_order": "none"}, "notes_on_the_results": {"notes": ["Every transition is moved up by 1.27 eV, which makes the least direct gap 4.62 eV, as in HSE06. That is also its band gap.", "The transition across r²SCAN+rVV10's least direct gap, at a point near k = (0.43, 0.43, 0), is forbidden or nearly so: its Kane energy 2|p|²/m is under 0.01 eV. The first transition at that point whose mean Kane energy is 1 eV or more lies 1.43 eV higher.", "The polarisations' onsets lie close together: their spread, from where one reaches 1 per μm to where all do, is 0.05 eV.", "Up to 12 eV, the mean ε₂, smoothed, has peaks of 5.7 at 6.5 eV, 1.5 at 8.9 eV, 1.5 at 10.4 eV and 1.7 at 11.6 eV.", "The onsets share the error of HSE06's gap. In our tests on crystals other than halides to which it gave 4 to 6 eV, HSE06 missed 14 measured band gaps by 0.4 eV on average, nearly always too narrow, and 28 edges of absorption by as much, either way."]}, "run_times": {"this_property": ["HSE06 single point with band energies (50 atoms, 9 k-points, bands at 6 k-points): 39 s on 16 vCPUs (AMD EPYC).", "r²SCAN+rVV10 single point with independent-particle optics, 2 runs (50 atoms, 36 k-points): 25 s (1 k-point for the optics, 82 empty bands) and 3.1 min (136 empty bands) on 16 vCPUs (AMD EPYC).", "Together these used 66 vCPU-minutes."]}}